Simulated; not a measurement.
{"film": "amorphous InGaZnO₄ of low density (4.75 g/cm³)", "defect": "one H in an oxygen vacancy", "method": "Plane-wave PAW DFT in VASP 6.6.1, with the potentials In_d, Ga_d_GW, Zn, O and H, at 450 eV, in a periodic amorphous cell of about 72 metal atoms, made self-consistent at the one k-point (¼, ¼, ¼). Each run begins with a rough one in PBEsol, which in a charged cell gives a BRMIX warning, as it starts from neutral atoms. Every run is a single point at a structure that r²SCAN relaxed in our DFT code, in a cell that a learned potential had quenched. A defect's structure is a minimum from a search about one site. It needn't be the lowest there, nor its charge the stable one. The cell has one defect for about 100 O, and a uniform background cancels any charge. Its O are matched to the perfect film's by the least movement, which also names any vacant site, and a distance from the defect is from the nearest of that site and its H. r²SCAN and LAK are meta-GGAs, and HSE06 is a screened hybrid. A quadrupole coupling, as NMR sees it, is C_Q = eQV_zz/h, where V_zz is the largest principal value in size of the electric field gradient at the nucleus, with the atoms at rest and no spin. η is that tensor's asymmetry, from 0 to 1, and near 1 the sign of C_Q means little. Q is 2.85783 for ²H, −25.58 for ¹⁷O, 772 for ¹¹⁵In, 107 for ⁷¹Ga and 122 for ⁶⁷Zn, in mb (Pyykkö, Mol. Phys. 116, 1328, 2018), the last good to 8%. The cores are frozen, so their polarisation is left out. The atoms described are any H, any hydroxyl's O, the nearest metal to any H on metal and, where electrons are trapped, the nearby metal or pair of metals whose spheres gain most s electrons in r²SCAN. Beside an H, those must also match the metals that hold the electrons in our DFT code. If that leaves no O or no metal, the most changed one is added, which is that within 4 Å whose 1s level the defect moves most, up or down. In, Ga and Zn count as bonded to O within 2.65, 2.35 and 2.5 Å, and to H within 2.45, 2.2 and 2.25, and H to O within 1.3.", "film's_making": "The film is modelled by 8 cubic, periodic and stoichiometric cells of 168 atoms, with no surface and no hydrogen of their own. A learned potential cooled each from a melt, at 10 K/ps from 1,900 to 700 K, in a swollen box that it then released, which left it less dense, with wider voids. r²SCAN relaxed the cells to zero pressure, though a cube keeps a shear stress of about 1 GPa, and aged them: it put a vacancy (neutral, and +2) or a proton at each O, or a hydride beside each metal atom, relaxed, undid that and relaxed again, and kept any form that was over 0.04 eV lower with no O–O or metal–metal bond. A wider search can still find lower ones. A sputtered or ALD film isn't made so, and its structure may differ.", "known_errors": "Against PySCF's r²SCAN with all electrons in 11 small molecules, the gradients at In, Ga and Zn were on average 10 to 12% too small with the usual potentials, and 2 to 4% with semicore ones, which free the next s and p shells. With either they were about 4% too small at O, and 3% too large at H. In four cells of amorphous InGaZnO₄, semicore potentials raised In's by 10%, Ga's by 9% and Zn's by 4%. No value here is corrected for that. In five defects' cells with the usual potentials, a cutoff of 600 eV or four k-points moved an element's in r²SCAN by under 1% on average. No larger cell was tried, and no second code has repeated a film.", "lab_check": "Against seven measured couplings of Zn, Ga and O in crystalline oxides and hydroxides, r²SCAN's median miss was 20%, which misses our bar of 15%, LAK's 20% and HSE06's 18%. r²SCAN's were 20 to 26% too small at three Ga, 43% at the one Zn, and up to 17% too large at three O. With semicore potentials, which we tried afterwards, its median miss was 18%. We found none at In or H, or in a film.", "series": "Quadrupole couplings: single H atoms in oxygen vacancies in amorphous InGaZnO₄ of low density (4.75 g/cm³)", "cell": {"name": "cell 3, site 133", "atoms_with_no_defect": "In24 Ga24 Zn24 O96", "side_Å": 13.65, "film's_density_g/cm³": 4.75}, "charge": "+1", "hydrogen_is": "H on metal", "metals_about_the_vacant_site_in_the_perfect_film": "Ga2Zn", "atoms_within_4_Å_of_the_defect_or_described_below,_by_their_numbers_in_this_cell,_xyz_in_Å": "the vacant site: -0.01 -0.08 -0.12; H 167: 0.00 0.00 0.00; Ga 33: -1.05 -1.31 0.41; Ga 40: 0.31 1.20 1.24; Zn 62: 1.57 -1.57 -0.96; O 129: 0.36 -2.56 0.42; O 107: -1.30 1.99 1.18; O 161: 0.70 0.12 2.68; O 153: -2.28 -1.55 -0.94; O 72: -1.94 -0.78 1.91; O 132: 1.78 2.17 0.75; O 158: 2.84 -0.22 -0.90; O 154: 0.28 -2.01 -2.41; Ga 37: -1.56 -2.24 -2.50; In 12: -3.11 1.03 1.87; In 2: 3.61 1.12 0.47", "nuclei": [{"nucleus": "²H of atom 167", "is": "an H on metal", "neighbours_(and_how_many_O_each_metal_has)": "Ga at 1.73 Å (3 O), Ga at 1.75 Å (3 O); nearest O at 2.62 and 2.65 Å", "C_Q_MHz": {"r²SCAN": 0.055, "LAK": 0.057, "HSE06": 0.057}, "η": {"r²SCAN": 0.53, "LAK": 0.53, "HSE06": 0.53}}, {"nucleus": "¹⁷O of atom 129", "is": "the most changed O within 4 Å", "neighbours_(and_how_many_O_each_metal_has)": "Ga at 1.88 Å (3 O), Zn at 2.08 Å (4 O), In at 2.18 Å (5 O), In at 2.48 Å (6 O)", "from_the_defect_Å": 2.57, "in_the_perfect_film": "Ga at 1.85 Å (4 O), In at 2.07 Å (5 O), In at 2.30 Å (6 O)", "moved_from_there_Å": 0.51, "in_the_perfect_film_in_r²SCAN": {"C_Q_MHz": 4.82, "η": 0.76}, "C_Q_MHz": {"r²SCAN": 3.41, "LAK": 3.3, "HSE06": 3.5}, "η": {"r²SCAN": 0.79, "LAK": 0.71, "HSE06": 0.86}}, {"nucleus": "⁷¹Ga of atom 33", "is": "the nearest metal to an H on metal", "neighbours": "O at 1.82, 1.84 and 1.88 Å; H at 1.73 Å; nearest metal Zn at 2.96 Å", "from_the_defect_Å": 1.7, "in_the_perfect_film": "O at 1.84, 1.85, 1.85 and 1.86 Å; nearest metal Zn at 3.01 Å", "moved_from_there_Å": 0.16, "in_the_perfect_film_in_r²SCAN": {"C_Q_MHz": -4.1, "η": 0.5}, "C_Q_MHz": {"r²SCAN": 21.4, "LAK": 21.4, "HSE06": 22.7}, "η": {"r²SCAN": 0.37, "LAK": 0.36, "HSE06": 0.35}}], "other_atoms_within_4_Å": {"columns": "the atom (and its neighbours), its distance from the defect in Å, C_Q in MHz in the perfect film in r²SCAN, the same here in r²SCAN, LAK and HSE06, and η here in r²SCAN", "rows": ["Ga 40 (3 O and 1 H, was 4 O) 1.75 -8.9 25.8 26.0 27.4 0.65", "Zn 62 (4 O, was 3 O) 2.33 51.6 -31.3 -31.5 -32.6 0.51", "O 107 (InGa2) 2.65 5.29 4.90 4.47 5.12 0.77", "O 161 (InGa2) 2.78 5.74 5.61 5.20 5.86 0.39", "O 153 (Ga2Zn) 2.82 5.82 5.52 5.02 5.74 0.32", "O 72 (In2Ga) 2.83 5.12 5.22 4.85 5.41 0.65", "O 132 (In2Ga) 2.91 4.84 4.86 4.48 5.07 0.70", "O 158 (InZn2) 2.96 4.70 5.51 5.09 5.70 0.06", "O 154 (Ga2Zn) 3.01 4.60 4.46 4.18 4.60 0.67", "Ga 37 (4 O) 3.57 -11.2 -6.9 6.9 7.1 0.99", "In 12 (6 O) 3.78 98 -91 -90 -94 0.56", "In 2 (6 O) 3.81 -238 -234 -230 -248 0.87"]}, "run_times": ["r²SCAN ground state, with core levels and field gradients, in VASP, 2 runs (168 atoms): 883 to 928 s each on 16 vCPUs (AMD EPYC, Intel Xeon).", "LAK ground state, with core levels and field gradients, in VASP (168 atoms): 904 s on 16 vCPUs (Intel Xeon).", "HSE06 ground state, with core levels and field gradients, in VASP (168 atoms): 2,881 s on 16 vCPUs (AMD EPYC)."]}